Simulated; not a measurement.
{"title": "A matched pair for the selective deposition of HfO₂: HfCp(OMe)₃, with BuSH as the inhibitor, on W(110) and on Si₃N₄", "precursor": "HfCp(OMe)₃ [(cyclopentadienyl)trimethoxohafnium]", "inhibitor": "BuSH [butanethiol]", "co-reactant": "H₂O [water]", "series": ["Selective deposition: each precursor, after BuSH [butanethiol], on two surfaces. The first is bare W(110), and the second is amorphous Si₃N₄ with 4.3 NH₂ and 4.3 NH per nm²", "Selective deposition: HfCp(OMe)₃ [(cyclopentadienyl)trimethoxohafnium], after each inhibitor, on two surfaces. The first is bare W(110), and the second is amorphous Si₃N₄ with 4.3 NH₂ and 4.3 NH per nm²"], "method": "Plane-wave PAW DFT, on periodic slabs. Learned potentials quenched any glass and proposed the poses and paths, and r²SCAN+rVV10 refined the lowest, so it gives the structures, bond lengths and charges. The other functionals' energies are single points on those structures, with hybrids only where the slab has a gap. A lower pose or path may exist, and only a few sorts of first reaction were searched. On a layer those were up to three sorts at what is left of the surface, and one attack on the inhibitor.", "known_errors": "Such calculations failed our test of whether they predict a measured selectivity. A kinetic rule, which we fixed beforehand, turned their energies into a call of growth on one surface, on the other, or with no selectivity. It was right for 22 of 50 published cases (44%), where always saying “no selectivity” is right for 25. Of the 25 selective cases it got 6 and had 3 backwards, and it called 9 of the other 25 selective. Where all the functionals agreed it was right for 19 of 38. On 24 further cases it got 11, as does that same guess. This tests the slabs, the energies and that rule together, and says nothing of any one energy's accuracy. The simpler comparisons of rates that are given here weren't tested themselves, and neither they nor the methods' agreement should be read as a forecast of whether or where a film grows. Each surface is one small, ideal patch, which is taken to stay as it is. A rate is that of the most reactive site that was found, however scarce, so a face with few such sites can seem as reactive as one with many. Steps, grain boundaries, dirt, later reactions, the precursor's decomposition in the gas and the growth of nuclei are left out, so a ratio of first steps' rates isn't a film's selectivity. This method's transition states missed our check against measurements: r²SCAN+rVV10 put 18 of 19, mostly of small molecules on silicon and metals, lower against the gas than experiments do, and was off by 0.38 eV on average (76% of their mean size, or 3.7 decades in a rate at 250 °C), and rev-vdW-DF2 by 0.30 eV (59%). A second check judged r²SCAN+rVV10's mean errors by pass marks that we fixed beforehand. Its measurements are mostly of small molecules, and its desorptions mostly of weakly bound ones, near 200 K. The 55 free-energy barriers to desorption from metals were 22% off, mostly too high, which passes, but is no better than guessing one value for all (rev-vdW-DF2 was 30% off, mostly too low, and misses). Without Au and Ag r²SCAN+rVV10's error is 32%, which would miss. The 31 on bare oxides and graphite were 18% off, which passes (rev-vdW-DF2 was 29% off, and misses). The 20 prefactors of desorption were 1.5 decades off, mostly too high, which only just passes, but is no better than guessing one value for all. The 16 free-energy barriers to a first reaction on metals were 26% off, mostly too low, which misses (rev-vdW-DF2 was 26% off, mostly too low, and misses). The 14 free-energy barriers to a layer's decomposition on metals were 51% off, mostly too high, which misses, and is no better than guessing one value for all (rev-vdW-DF2 was 50% off, and misses). The worst was four times too high, in a perfect layer that left its fragments no free site, and 3 more layers gave no value. The 10 chances that a precursor reacts at a collision were 4.2 decades off, too high in 8, which misses, and is no better than guessing one value for all (rev-vdW-DF2 was 4.0 decades off, too high in 8, and misses). About half of those references are our estimates from the dose that saturates a face, whereas the calculation is for its best site. The 12 chances that H₂ or CH₄ reacts at a collision with a metal were 1.6 decades off, too high in 12, which passes (rev-vdW-DF2 was 1.0 decades off, too high in 10, and passes). The 43 full layers' densities were 27% off, which misses. On metals the outcome was right for 42 of 43 molecules that react on heating, and 18 of 27 that leave whole, which misses. Another 5 of its slowest cases hadn't ended. No rate was checked for a precursor of Mo, Ru or Hf, on a native oxide, or for any precursor on a layer. The Si₃N₄ slab isn't in its lowest form. The values here count from the slab as it was prepared, unless they say otherwise.", "definitions": "Energies are electronic ones, in eV, with no zero-point term. A binding energy, a top and a reaction energy count from the surface and the molecule apart, and are negative where they lie lower. A reaction's top is its highest saddle, or what stands in for one, and its products may lie higher still. Its barrier is that top above the whole molecule's bound state, as it's given. No barrier was searched between that state and the gas or a path's start, so the desorption barrier is taken as the binding's size. A reaction's values are those of the site where its path was followed, and its product may lie lower at another. A table of the fastest reaction's rates takes each method's own fastest at each temperature. But on a layer each reaction's way in from the gas was followed too, and gives the top where it's the harder step. A layer's loss counts from the intact layer, with any co-reactant apart. It's that of one of the better-held molecules, so a weaker one may go sooner, and the last ones later. A method that has no value for it is given r²SCAN+rVV10's in the fates. Those and the uptakes are a freshly dosed layer's, before any co-reactant. A star marks what is bound to the surface, and ·H a molecule or ligand that has taken up a hydrogen.", "rates": {"about": "Rates are by transition-state theory, from each named method's energies on r²SCAN+rVV10's structures, with a value for each temperature. The spread is the range of the methods' logarithms. rev-vdW-DF2 and optB88-vdW are close kin, so their agreement shows little. Gases are ideal, with their translation, rigid rotation, symmetry number and spin. Calculated vibrations are r²SCAN+rVV10's harmonic ones, of the whole molecule and of the surface's light atoms that it engages. A small imaginary one counts as real, and any under 50 cm⁻¹ is raised to that. Estimated vibrations come from a rule of ours, which turns a gas's rigid motions into soft vibrations and is fitted to calculated ones, so their prefactors are only typical ones. On 919 calculated states, most of them outside that fit, it misses the free energy's thermal part by 12% on average (about 13-fold in a rate at 280 °C), and by far more with bulky ligands, so it's shifted to match a like calculated state where there is one. For a bulky precursor that is bonded or reacting on an insulator's layer, that shift instead comes from fits of ours to how tightly its structure is held, made on about 4,000 calculated states. With each face left out in turn, they miss those states' thermal part by 5% on average (about threefold in a rate at 250 °C). They're less sure in the most crowded states, and at a top that is no saddle. On a conductor's layer the same fits are used, and are less sure, since they were made on insulators. They're corrected there by half of their mean miss on the clean face, for that precursor or else for others. Every site is taken to cover 0.2 nm², to match the calculated one, to ignore its neighbours and to trap each molecule that strikes it while it's empty. Desorption follows from that by detailed balance. “At once” marks a constant over kT/h, about 10¹³ s⁻¹, where this theory fails and no spread is given. A reaction's rate is how fast an unreacted site is converted for good, if that were its only reaction. A product can fall back until its by-product leaves, or until a further step uses it up, which is assumed to take a second. Only the time that a site spends unreacted is counted, so a rate can exceed that step's. A reaction with no barrier, whose product lies below the bound molecule, is taken straight from the gas, with no wait as that molecule, so its rate is an upper limit. A layer's group that leaves as a molecule counts as lost only once it's in the gas. An H atom that splits off an arriving molecule on a metal is assumed not to return. The rate includes the wait for a molecule, so it can't exceed the collisions, and methods that all reach that limit may still differ on the barrier. Tunnelling, other conformers and a weakly bound molecule's free gliding are left out, so the spread isn't the whole error. These are single steps on an ideal face, and not rates of growth.", "celsius": [150, 250, 350], "pressures_Pa": {"precursor": 10, "inhibitor": 100, "co-reactant": 100}}, "surfaces": {"W(110)": {"is": "bare W(110)", "work_function_eV": {"r²SCAN+rVV10": 4.99}}, "Si₃N₄": {"is": "amorphous Si₃N₄ with 4.3 NH₂ and 4.3 NH per nm²", "note": "This is one patch of 1.2 nm² of one glass, whose sites differ from each other and from other patches'. Its top has tetrahedra that share an edge, which may be unusually reactive.", "slab's_band_edges_from_the_vacuum_eV": {"r²SCAN+rVV10": {"highest_filled": -4.53, "lowest_empty": -0.76}, "HSE06-D3(BJ)": {"highest_filled": -5.15, "lowest_empty": -0.75}}}}, "precursor_on_the_clean_surfaces": {"W(110)": {"cell": "1.13 nm², 64 atoms before the gas, 3×3 k-points and 540 eV", "whole_molecule": {"held_by": "4 bonds between its Hf and the face's W and 3 bonds between its O and the face's W", "shortest_distances_Å": {"its Hf to the face's W": 2.79, "its O to the face's W": 2.05}, "its_most_stretched_bond": "Hf–O, by 14%", "bader_charge_of_the_bound_molecule_e": -0.52, "binding_energy_eV": {"r²SCAN+rVV10": -3.86, "rev-vdW-DF2": -3.3, "optB88-vdW": -3.37, "spread": "0.56 eV (15%)"}, "vibrations": "calculated", "desorption": {"log10_prefactor_per_second_at_250_C": 23.2, "log10_rate_constant_per_second": {"r²SCAN+rVV10": [-21.8, -13.2, -7.4], "rev-vdW-DF2": [-15.2, -7.9, -2.9], "optB88-vdW": [-16.0, -8.5, -3.5], "spread": [6.6, 5.3, 4.5]}}}, "fastest_reaction_by_r²SCAN+rVV10_at_250_C": {"equation": "HfCp(OMe)₃ → HfC₈H₁₂O₃* + H* + H*, in which further bonds part too", "sort": "scission of one of its C–H bonds", "lengths_at_its_top_Å": {"C–H, parting": 1.32}, "bader_charge_of_the_gas's_atoms_at_its_end_e": -2.83, "reaction_energy_eV": {"r²SCAN+rVV10": -6.22, "rev-vdW-DF2": -5.36, "optB88-vdW": -5.14, "spread": "1.08 eV (17%)"}, "vibrations": "calculated and estimated", "log10_prefactor_per_second_at_250_C": 11.9, "notes_on_the_results": {"doubts": ["Bonds other than its own changed too, and the energies include that."]}}, "other_reactions": [{"equation": "HfCp(OMe)₃ → Hf(C₅H₅)(OMe)₂* + OMe*", "r²SCAN+rVV10": {"reaction_energy_eV": -4.01}, "notes_on_the_results": {"doubts": ["At 250 °C its product mostly falls back."]}}, {"equation": "HfCp(OMe)₃ → Hf(OMe)₃* + C₅H₅*", "doubts": ["Some of these results are doubtful; see the notes after them."], "r²SCAN+rVV10": {"reaction_energy_eV": -4.22}, "notes_on_the_results": {"doubts": ["Its reaction energy is that of a lower form of the product, to which no way was calculated."]}}]}, "Si₃N₄": {"cell": "1.16 nm², 105 atoms before the gas, 1×1 k-points and 540 eV", "whole_molecule": {"held_by": "1 bond between its O and the face's Si, 1 bond between its Hf and the face's N and 2 hydrogen bonds between its O and the face's H", "shortest_distances_Å": {"its O to the face's Si": 1.86, "its Hf to the face's N": 2.36, "its O to the face's H": 2.13}, "its_most_stretched_bond": "Hf–O, by 12%", "bader_charge_of_the_bound_molecule_e": -0.14, "binding_energy_eV": {"r²SCAN+rVV10": -1.32, "rev-vdW-DF2": -1.03, "optB88-vdW": -1.31, "HSE06-D3(BJ)": -1.36, "ωB97M-V": -1.46, "spread": "0.43 eV (33%)"}, "vibrations": "calculated", "desorption": {"log10_prefactor_per_second_at_250_C": 22.6, "log10_rate_constant_per_second": {"r²SCAN+rVV10": [8.5, 11.2, 13.0], "rev-vdW-DF2": [11.9, "at once", "at once"], "optB88-vdW": [8.5, 11.2, 13.0], "HSE06-D3(BJ)": [8.0, 10.8, 12.7], "ωB97M-V": [6.7, 9.8, 11.8], "spread": [5.2, null, null]}}}, "fastest_reaction_by_r²SCAN+rVV10_at_250_C": {"equation": "N–H* + HfCp(OMe)₃ → N–Hf(C₅H₅)(OMe)₂* + MeOH", "sort": "exchange of its OMe with the face's N–H", "lengths_at_its_top_Å": {"N–H, parting": 1.42, "H–O, forming": 1.11, "Hf–N, forming": 2.26}, "reaction_energy_with_the_by_product_in_the_gas_eV": {"r²SCAN+rVV10": -0.13, "rev-vdW-DF2": 0.02, "optB88-vdW": -0.14, "HSE06-D3(BJ)": -0.31, "ωB97M-V": -0.23, "spread": "0.33 eV (254%)"}, "desorption_barrier_of_the_by_product_eV": {"r²SCAN+rVV10": 0.5, "rev-vdW-DF2": 0.4, "optB88-vdW": 0.5, "HSE06-D3(BJ)": 0.35, "ωB97M-V": 0.43, "spread": "0.15 eV (30%)"}, "vibrations": "calculated", "log10_prefactor_per_second_at_250_C": 13.3}, "other_reactions": [{"equation": "N–H* + HfCp(OMe)₃ → N–Hf(OMe)₃* + CpH", "r²SCAN+rVV10": {"reaction_energy_with_the_by_product_in_the_gas_eV": -0.33}}]}}, "inhibitor_on_the_clean_surfaces": {"W(110)": {"cell": "1.13 nm², 64 atoms before the gas, 3×3 k-points and 510 eV", "whole_molecule": {"held_by": "2 bonds between its S and the face's W", "shortest_distances_Å": {"its S to the face's W": 2.42}, "bader_charge_of_the_bound_molecule_e": -0.22, "binding_energy_eV": {"r²SCAN+rVV10": -2.16, "rev-vdW-DF2": -1.87, "optB88-vdW": -1.83, "spread": "0.33 eV (15%)"}, "vibrations": "calculated", "desorption": {"log10_prefactor_per_second_at_250_C": 18.3, "log10_rate_constant_per_second": {"r²SCAN+rVV10": [-6.5, -1.8, 1.4], "rev-vdW-DF2": [-3.0, 1.1, 3.8], "optB88-vdW": [-2.5, 1.5, 4.2], "spread": [4.0, 3.3, 2.8]}}}, "fastest_reaction_by_r²SCAN+rVV10_at_250_C": {"equation": "BuSH → SBu* + H*, by S–H scission", "doubts": ["Some of these results are doubtful; see the notes after them."], "sort": "scission of its S–H bond", "bader_charge_of_the_gas's_atoms_at_its_end_e": -1.09, "vibrations": "calculated", "notes_on_the_results": {"doubts": ["No barrier was found on the path to its product, so its rate is an upper limit."]}}, "other_reactions": [{"equation": "BuSH → C₄H₉* + S* + H*, in which further bonds part too", "doubts": ["Some of these results are doubtful; see the notes after them."], "notes_on_the_results": {"doubts": ["Bonds other than its own changed too, and the energies include that.", "A path with a saddle 0.62 eV lower was passed over, for its poorer product or its other stages.", "Its reaction energy is that of a lower form of the product, to which no way was calculated."]}}]}, "Si₃N₄": {"cell": "1.16 nm², 105 atoms before the gas, 1×1 k-points and 510 eV", "whole_molecule": {"held_by": "1 hydrogen bond between its H and the face's N and 1 hydrogen bond between its S and the face's H", "shortest_distances_Å": {"its H to the face's N": 2.03, "its S to the face's H": 2.5}, "bader_charge_of_the_bound_molecule_e": -0.04, "binding_energy_eV": {"r²SCAN+rVV10": -0.77, "rev-vdW-DF2": -0.71, "optB88-vdW": -0.87, "HSE06-D3(BJ)": -0.88, "ωB97M-V": -0.77, "spread": "0.17 eV (22%)"}, "vibrations": "calculated", "desorption": {"log10_prefactor_per_second_at_250_C": 17.4, "log10_rate_constant_per_second": {"r²SCAN+rVV10": [9.4, 10.9, 11.9], "rev-vdW-DF2": [10.1, 11.5, 12.4], "optB88-vdW": [8.2, 9.9, 11.1], "HSE06-D3(BJ)": [8.0, 9.8, 11.0], "ωB97M-V": [9.4, 10.9, 11.9], "spread": [2.1, 1.7, 1.4]}}}, "fastest_reaction_by_r²SCAN+rVV10_at_250_C": {"equation": "NH₂* + BuSH → SBu* + NH₃", "sort": "condensation of its S–H with the face's N–H group", "lengths_at_its_top_Å": {"S–H, parting": 2.42, "H–N, forming": 1.02, "Si–S, forming": 2.84}, "reaction_energy_with_the_by_product_in_the_gas_eV": {"r²SCAN+rVV10": -0.19, "rev-vdW-DF2": -0.22, "optB88-vdW": -0.29, "HSE06-D3(BJ)": -0.34, "ωB97M-V": -0.2, "spread": "0.15 eV (79%)"}, "the_same_with_the_product_settled_to_a_lower_form_which_the_rates_do_not_use_eV": {"r²SCAN+rVV10": -0.32, "rev-vdW-DF2": -0.33, "optB88-vdW": -0.42, "HSE06-D3(BJ)": -0.46, "ωB97M-V": -0.36, "spread": "0.14 eV (44%)"}, "desorption_barrier_of_the_by_product_eV": {"r²SCAN+rVV10": 0.54, "rev-vdW-DF2": 0.51, "optB88-vdW": 0.57, "HSE06-D3(BJ)": 0.56, "ωB97M-V": 0.55, "spread": "0.06 eV (11%)"}, "vibrations": "calculated", "log10_prefactor_per_second_at_250_C": 11.6}, "other_reactions": [{"equation": "BuSH → SBu* + H*, by S–H scission, opening one of the face's Si–N bonds", "notes_on_the_results": {"doubts": ["At 250 °C its product mostly falls back."]}}]}}, "inhibitor_layers": {"W(110)": {"form": "a layer of C₄H₉S from BuSH, held by S–W bonds (BuSH → C₄H₉S* + ½ H₂)", "molecules_in_the_cell": 9, "molecules_per_nm2": 6.1, "height_Å": 8.1, "bonds_to_the_face": {"S–W": {"for_each_molecule": 2.9, "mean_Å": 2.48}}, "share_of_the_face_hidden_from_above": 0.99, "widest_opening_from_above_Å": 0.4, "widest_opening_with_one_missing_Å": 3.0, "energy_of_adding_the_first_eV": {"r²SCAN+rVV10": -2.84, "rev-vdW-DF2": -2.58, "optB88-vdW": -2.56, "spread": "0.28 eV (10%)"}, "loss_by_heat": {"equation": "C₄H₉S* → C₄H₉* + S*", "doubts": ["Some of these results are doubtful; see the notes after them."], "vibrations": "calculated and estimated", "notes_on_the_results": {"doubts": ["By r²SCAN+rVV10 at 250 °C its product mostly falls back, so its rate of crossing is an upper limit on its decomposing by this path.", "In C₄H₉S* → C₄H₉* + S* nothing was followed to the gas. Its products were reached by no joined path, and may still lie far above their lowest places. So the molecule may decompose nearly as fast as it crosses that top.", "Its reaction energy is that of a lower form of the product, to which no way was calculated.", "The layer is crowded, in that its weakest molecule gains 0.6 eV less than a lone one in r²SCAN+rVV10. Any one molecule's loss can relieve that, so a fast loss may only thin the layer."]}}, "loss_by_H₂O": {"equation": "C₄H₉S* + H₂O → BuSH + OH*", "doubts": ["Some of these results are doubtful; see the notes after them."], "note": "In r²SCAN+rVV10 its top is crossed far faster than this, and the rate is set by the escape of what leaves.", "vibrations": "calculated", "notes_on_the_results": {"doubts": ["This is of H₂O's binding. The face has rearranged under the bound molecule, in that 1 of its W–S bonds parted. The binding includes that, and no barrier to it was searched for.", "The layer is crowded, in that its weakest molecule gains 0.6 eV less than a lone one in r²SCAN+rVV10. Any one molecule's loss can relieve that, so a fast loss may only thin the layer."]}}}, "Si₃N₄": {"height_Å": 4.0, "bonds_to_the_face": {"S–Si": {"for_each_molecule": 1.0, "mean_Å": 2.16}}, "share_of_the_face_hidden_from_above": 0.75, "widest_opening_with_one_missing_Å": 5.9, "face's_protons_left_in_the_cell": {"N–H": 9}, "energy_of_adding_the_first_eV": {"r²SCAN+rVV10": -0.42, "rev-vdW-DF2": -0.42, "optB88-vdW": -0.54, "HSE06-D3(BJ)": -0.61, "ωB97M-V": -0.45, "spread": "0.19 eV (45%)"}, "notes_on_the_results": {"doubts": ["By r²SCAN+rVV10 this form wouldn't be taken up in 100 s at 100 Pa and then stay for a second, between 100 and 300 °C, so the layer may not form."]}}}, "precursor_on_a_full_layer": {"W(110)": {"note": "These take the layer as given, though r²SCAN+rVV10 doesn't show it to stay at 150 or 250 or 350 °C.", "cell": "1.48 nm², with 210 atoms in the slab and its layer, 2×2 k-points and a cutoff of 540 eV", "not_searched": ["The clean face's reaction HfCp(OMe)₃ → Hf(OMe)₃* + C₅H₅* wasn't searched here."], "whole_molecule": {"held_by": "no bond or hydrogen bond, going by distances", "shortest_distances_Å": {"its O to an inhibitor's H": 2.62}, "height_of_its_Hf_above_the_undisturbed_layer's_highest_heavy_atom_Å": 3.6, "bader_charge_of_the_bound_molecule_e": 0.0, "binding_energy_eV": {"r²SCAN+rVV10": -0.45, "rev-vdW-DF2": -0.38, "optB88-vdW": -0.59, "spread": "0.21 eV (47%)"}, "vibrations": "estimated", "desorption": {"log10_rate_constant_per_second": {"r²SCAN+rVV10": ["at once", "at once", "at once"], "rev-vdW-DF2": ["at once", "at once", "at once"], "optB88-vdW": [12.6, "at once", "at once"]}}}}, "Si₃N₄": "It wasn't calculated, since this layer isn't shown to stay at any of these temperatures, by any of the methods."}, "precursor_on_a_layer_with_one_molecule_missing": {"W(110)": {"note": "These take the layer as given, though r²SCAN+rVV10 doesn't show it to stay at 150 or 250 or 350 °C.", "cell": "1.48 nm², with 196 atoms in the slab and its layer, 2×2 k-points and a cutoff of 540 eV", "not_searched": ["The clean face's reaction HfCp(OMe)₃ → Hf(OMe)₃* + C₅H₅* wasn't searched here."], "whole_molecule": {"held_by": "no bond or hydrogen bond, going by distances", "shortest_distances_Å": {"its O to an inhibitor's H": 2.34}, "height_of_its_Hf_above_the_undisturbed_layer's_highest_heavy_atom_Å": 2.0, "bader_charge_of_the_bound_molecule_e": 0.0, "binding_energy_eV": {"r²SCAN+rVV10": -0.73, "rev-vdW-DF2": -0.64, "optB88-vdW": -0.96, "spread": "0.32 eV (44%)"}, "vibrations": "estimated", "desorption": {"log10_prefactor_per_second_at_250_C": 18.3, "log10_rate_constant_per_second": {"r²SCAN+rVV10": [11.0, 12.4, "at once"], "rev-vdW-DF2": [12.1, "at once", "at once"], "optB88-vdW": [8.3, 10.2, 11.5], "spread": [3.8, null, null]}}}, "fastest_reaction_by_r²SCAN+rVV10_at_250_C": {"equation": "HfCp(OMe)₃ → C₈H₁₃HfO₃* + H*, by C–H scission", "doubts": ["Some of these results are doubtful; see the notes after them."], "sort": "scission of one of its C–H bonds", "lengths_at_its_top_Å": {"C–H, parting": 1.37}, "reaction_energy_eV": {"r²SCAN+rVV10": 0.3, "rev-vdW-DF2": 0.82, "optB88-vdW": 0.54, "spread": "0.52 eV (173%)"}, "vibrations": "estimated", "log10_prefactor_per_second_at_250_C": 5.8, "notes_on_the_results": {"doubts": ["By r²SCAN+rVV10 at 250 °C its H could return within a second, so its rate holds only if that H is carried off.", "Its saddle wasn't followed down to the reactants and the products.", "The search met a form of the layer that lies 0.20 eV below the one that it was given, and its energies count from that.", "The search moved inhibitors by up to 1.6 Å across the face, and the energies include that. No barrier to those moves was calculated, so the layer may block more than this shows."]}}, "notes_on_the_results": {"doubts": ["The search met a form of the layer that lies 0.20 eV below the one that it was given, and its energies count from that."]}}, "Si₃N₄": "It wasn't calculated, since this layer isn't shown to stay at any of these temperatures, by any of the methods."}, "comparison": {"about": "These are calculated steps on ideal slabs, and no forecast of whether or where a film grows, even where the methods agree. A rule that we built on such steps called 22 of 50 published cases of selective deposition rightly (44%), where always saying “no selectivity” gets 25. What follows comes from the same states as the rates above. The precursor's uptake is how often an empty site gains it for at least a second. Where the bound molecule stays that long, every collision is assumed to count, less any that a calculated saddle before that state turns back. Otherwise it's the collisions times the chance of its likeliest reaction that leaves its central atom there. It has a range where a product can fall back or carry that atom off, or where the whole molecule, if it ignored its neighbours, would fill most sites but leaves within a second, as the further step that uses that state up takes a second or no time. Where r²SCAN+rVV10 has a by-product leave within that second, its calculated exit is the further step, and gives no range. By our own criterion the inhibitor stays where a lone molecule takes the layer's form within 100 s at 100 Pa, and then can't return to the gas within a second. A form that loses an H to a metal, or an acidic one to a bare metallic nitride's N or a metal's adsorbed O (whose hop to the metal is assumed), stays instead unless it's over 0.2 eV uphill in free energy, with that H adsorbed or gone as H₂ at 0.1 Pa, and always where we lack the H's energy. The layer is then taken to be complete, unless heat removes one of its molecules, or takes one over the top of a scission on a metal (other than a β hydrogen's), within a second, which may only thin it, and the precursor then has no rate. Nor has it where a form that wouldn't last crosses such a top, or loses one of two fragments other than H, sooner than it returns to the gas. Otherwise, where no form stays the surface is taken to be clean, though a few molecules may still break there, and where only another form does, whose layer wasn't calculated, the precursor has no rate. A layer is full by our own cut-off on what a further molecule gains, and a missing molecule's site is as it was before the inhibitor came. Further bonds, cross-links and reactions of a molecule's leftover ligands are left out, and only a few sorts of loss were searched. A form that has given off a by-product is assumed not to return, though on a hydroxylated oxide it might, by taking a neighbouring OH's proton.", "the_inhibitor's_fate": {"W(110)": {"r²SCAN+rVV10": ["thins or decomposes", "thins or decomposes", "thins or decomposes"], "rev-vdW-DF2": ["thins or decomposes", "thins or decomposes", "thins or decomposes"], "optB88-vdW": ["thins or decomposes", "thins or decomposes", "thins or decomposes"]}, "Si₃N₄": {"r²SCAN+rVV10": ["reacts too slowly to stay", "reacts too slowly to stay", "reacts too slowly to stay"], "rev-vdW-DF2": ["reacts too slowly to stay", "reacts too slowly to stay", "reacts too slowly to stay"], "optB88-vdW": ["reacts too slowly to stay", "reacts too slowly to stay", "reacts too slowly to stay"], "HSE06-D3(BJ)": ["reacts too slowly to stay", "reacts too slowly to stay", "reacts too slowly to stay"], "ωB97M-V": ["reacts too slowly to stay", "reacts too slowly to stay", "reacts too slowly to stay"]}}, "log10_of_the_precursor's_uptake_on_W(110)_over_that_on_Si₃N₄": {"without the inhibitor": {"r²SCAN+rVV10": [3.4, 3.9, 4.6], "rev-vdW-DF2": [5.4, 6.0, 6.5], "optB88-vdW": [3.2, 3.8, 4.5], "spread": [2.2, 2.2, 2.0]}}, "at_250_C": {"without the inhibitor": "By r²SCAN+rVV10, on W(110) the precursor binds by 3.9 eV and stays, and is assumed to be taken up at every collision, which is an upper limit, as any barrier on its way in is left out. On Si₃N₄ the precursor is taken up by reacting (N–H* + HfCp(OMe)₃ → N–Hf(C₅H₅)(OMe)₂* + MeOH), at about 10^0 s⁻¹. Its calculated uptake is at least tenfold faster on W(110) by all 3 methods. It's over 1 s⁻¹ on both by r²SCAN+rVV10 and optB88-vdW."}}, "run_times": {"about": "Measured hours of all the calculations that this pair draws on, most of which other records share. A card is a GPU.", "programs": ["dft", "dft", "PET-MAD-S 1.6.0", "simple-dftd3 1.7"], "r²SCAN+rVV10": {"core_hours": 2178.18, "card_hours": 0.08}, "rev-vdW-DF2": {"core_hours": 234.73}, "optB88-vdW": {"core_hours": 273.77}, "HSE06-D3(BJ)": {"core_hours": 24.77, "card_hours": 0.08}, "ωB97M-V": {"core_hours": 33.24, "card_hours": 0.13}, "searches, and other runs": {"core_hours": 804.76, "card_hours": 0.25}}}